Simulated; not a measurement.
{"formula": "Zr2Se", "space_group": "Pnnm", "property": "plasma frequency and Fermi velocity", "method": {"name": "r²SCAN", "program": "The DFT code and BoltzTraP2 26.3.1", "known_error": "In our tests on 28 metals, its plasma frequencies missed the measured ones by 13% in the median and were mostly too high, most of all in the magnets Fe and FeSn, at 1.7 and 2.6 times the measured."}, "notes": ["BoltzTraP2 interpolated the bands from 2552 irreducible k-points. The sums over the Fermi surface are at 300 K, without spin–orbit coupling. The plasma frequency is Drude's, unscreened. All electrons are taken to have one mean free path λ, which isn't calculated. Correlations that make electrons heavier are left out."], "caution": "The crystal's structure or ground state is in some doubt; see the notes after the results.", "values": {"plasma_frequency_eV": 2.16, "rms_fermi_velocity_1e5_m_per_s": 2.41, "resistivity_times_mean_free_path_1e-16_ohm_m2": 27.3, "lowest_plasma_frequency_eV": 1.57, "highest_plasma_frequency_eV": 2.82, "resistivity_times_mean_free_path_along_best_axis_1e-16_ohm_m2": 16.8, "resistivity_times_mean_free_path_along_worst_axis_1e-16_ohm_m2": 48.6}, "structure": {"cell": {"a": 12.695, "b": 15.857, "c": 3.624}, "sites": [["Zr", "4g", 0.0322, 0.1105, 0], ["Zr", "4g", 0.0843, 0.5805, 0], ["Zr", "4g", 0.3002, 0.7038, 0], ["Zr", "4g", 0.3509, 0.4767, 0], ["Zr", "4g", 0.378, 0.9236, 0], ["Zr", "4g", 0.4213, 0.247, 0], ["Se", "4g", 0.078, 0.293, 0], ["Se", "4g", 0.1833, 0.8491, 0], ["Se", "4g", 0.2534, 0.0801, 0]], "relaxed_in": "r²SCAN", "starting_structure": "a measured one from the Crystallography Open Database"}, "ground_state": {"method": "r²SCAN", "program": "dft", "energy_above_hull_meV_per_atom": 0, "magnetic_order": "none"}, "notes_on_the_results": {"notes": ["The plasma frequency is 2.82 eV along c, 1.89 along a and 1.57 along b, with a root mean square of 2.16.", "The resistivity times λ is 16.8 × 10⁻¹⁶ Ω m² along c, 33.5 along a and 48.6 along b, with a harmonic mean of 27.3.", "The remaining notes are on the crystal's structure and ground state.", "Learned potentials relaxed some other structures of this formula and put them higher, and DFT didn't calculate them, so one may still be lower."]}, "run_times": {"this_property": ["r²SCAN single point with band energies, 15 runs (36 atoms, 72 k-points): from 35 s (bands at 30 k-points) to 4.1 min (bands at 638 k-points) on 16 vCPUs (AMD EPYC), summing to 42 min.", "BoltzTraP2, band interpolation and Boltzmann transport, 6 runs (36 atoms, 20 bands): from 3 s (30 irreducible k-points) to 48 s (2,552 irreducible k-points) on 4 vCPUs (AMD EPYC), summing to 71 s.", "Together these used 11 vCPU-hours."]}}